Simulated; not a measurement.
{"formula": "BaSr2CaPt", "space_group": "P4/mmm", "property": "magnetic moments under pressure", "method": {"name": "r²SCAN, from cells of slightly less and more volume with the shape and atoms relaxed, at 0 K", "program": "dft", "known_error": "In our tests of r²SCAN on three strongly magnetic metals, the net moment's fall with pressure was within 12% of the measured one in two of them, but three times too small in YFe₂, and in 29 crystals whose d ln m/d ln V was 1 or more, another meta-GGA found no magnetic order in half, and typically differed by a factor of two in the rest."}, "notes": ["The values leave out spin–orbit coupling."], "caution": "The crystal's structure or ground state is in some doubt; see the notes after the results.", "values": {"log_moment_slope_with_log_volume": 6.63, "hydrostatic_bulk_modulus_GPa": 23.6}, "structure": {"cell": {"a": 6.074, "c": 5.804}, "sites": [["Ba", "1a", 0, 0, 0], ["Sr", "2e", 0, 0.5, 0.5], ["Ca", "1c", 0.5, 0.5, 0], ["Pt", "1d", 0.5, 0.5, 0.5]], "relaxed_in": "r²SCAN", "starting_structure": "a calculated one from the Alexandria database"}, "ground_state": {"method": "r²SCAN", "program": "dft", "energy_above_hull_meV_per_atom": 55, "magnetic_order": "ferromagnetic", "kind_of_order_is_decided_in_this_method": false}, "notes_on_the_results": {"notes": ["With 2% less and more volume (steps of 0.02 in ln V), and the shape and atoms relaxed, in the same magnetic order, the pressure changes by +0.49 and −0.45 GPa, which is a bulk modulus of 23.6 GPa. Each 1% of volume changes a by 0.33% and c by 0.35%.", "The integral of the spin density's size, which is 0.11 μB per atom, changes by −13.91% when squeezed and by +12.60% when stretched, so d ln m/d ln V is 6.63. The net moment changes by −0.031 and +0.024 μB per formula unit.", "The remaining notes are on the crystal's structure and ground state.", "The magnetic order is undecided, since the lowest states are too close to rank with confidence. DFT often gives a metal weak moments that the real one lacks, so this one's may not be real."]}, "run_times": {"this_property": ["r²SCAN relaxation in a fixed cell, 5 runs (5 atoms, 384 k-points, spin-polarised, 1 step): 10 to 15 s each on 16 vCPUs (AMD EPYC), summing to 64 s."]}}